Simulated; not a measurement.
{"formula": "BaAgAsSe3", "space_group": "C2/m", "property": "spin–orbit splittings at the band edges", "method": {"name": "r²SCAN with spin–orbit coupling", "program": "dft", "known_error": "In our tests on 11 semiconductors with no atom heavier than tellurium, r²SCAN's split-off energies were typically 5% under the measured ones (in Carrier and Wei, arXiv:cond-mat/0403409), while its gaps are usually too narrow, and its spin splittings have had only one test against measurement (Sakano et al., arXiv:1205.3005)."}, "notes": ["The bands, and so the gap, were made self-consistent with spin–orbit coupling, with no atom moved.", "The crystal has an inversion, which with time reversal keeps every level twofold, so no band's spins are split.", "Coordinates of k are in the reciprocal axes of the conventional cell.", "The remaining notes are on the crystal's structure and ground state.", "r²SCAN+rVV10 puts Cu's and Ag's filled d levels too high, so such a compound's gap is typically 0.6 to 1.1 eV too narrow, and can close."], "structure": {"cell": {"a": 10.785, "b": 7.603, "c": 8.887, "beta": 113.32}, "sites": [["Ag", "4g", 0, 0.1934, 0], ["Ba", "4i", 0.2078, 0, 0.6751], ["As", "4i", 0.4098, 0, 0.32], ["Se", "4i", 0.239, 0, 0.0578], ["Se", "8j", 0.0462, 0.2474, 0.3066]], "relaxed_in": "r²SCAN+rVV10", "starting_structure": "a calculated one from the Alexandria database"}, "values": {"r²SCAN_gap_without_the_coupling_eV": 0.87, "r²SCAN_gap_with_the_coupling_eV": 0.87, "valence_top_at": "zone-boundary point k = (0, 0, 0.5)", "conduction_bottom_at": "zone-boundary point k = (1, 0, 0)", "valence_spin_splitting_meV": 0, "valence_spin_splitting_coefficient_α_eV_Å": 0, "conduction_spin_splitting_meV": 0, "conduction_spin_splitting_coefficient_α_eV_Å": 0}, "ground_state": {"method": "r²SCAN+rVV10", "program": "dft", "energy_above_hull_meV_per_atom": 78, "magnetic_order": "none"}, "notes_on_the_results": {"notes": ["Without the coupling, neither edge is a threefold level that lies clear of the other bands, so no split-off energy is given."]}, "run_times": {"this_property": ["r²SCAN single point (12 atoms, 32 k-points): 11 s on 4 vCPUs (AMD EPYC).", "r²SCAN single point (12 atoms, 147 k-points): 8 s on 16 vCPUs (AMD EPYC).", "r²SCAN single point with band energies (12 atoms, 75 k-points, bands at 116 k-points): 17 s on 16 vCPUs (AMD EPYC).", "r²SCAN single point with band energies (12 atoms, 75 k-points, bands at 18 k-points): 21 s on 4 vCPUs (AMD EPYC).", "r²SCAN+SOC single point with band energies (12 atoms, 48 k-points, with a search for the band edges over many further k-points): 20 s on 16 vCPUs (AMD EPYC).", "Together these used 14 vCPU-minutes."]}}